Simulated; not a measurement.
{"formula": "BaAu2F12", "space_group": "P1", "property": "refractive index and optical absorption", "method": {"name": "r²SCAN+rVV10 by independent particles, moved to HSE06's gap, without excitons, local fields, phonons or spin–orbit coupling", "program": "dft", "known_error": "In our tests on 54 crystals with direct gaps over 1.2 eV, it missed the refractive index measured below the gap by 3% on average, while Abbe numbers were about a quarter too high, and absorption near the edge was often only half the measured."}, "notes": ["Local fields would lower the index and the absorption most for light polarised perpendicular to its layers. In our tests on four layered semiconductors, that index less the one within the layers was 0.2 to 0.6 too high, so a large birefringence may be half the real one, and a small one many times too small or of the wrong sign. If p, d or f levels of Au form a band edge, spin–orbit coupling mixes them, which can brighten a weak or forbidden transition, though not one that parity forbids.", "If this gap lies between the filled and the empty d levels of Au, excitations within that shell can absorb light far below it.", "The onsets share the error of HSE06's gap. In our one test on a compound with trivalent Cu, Ag or Au, the mixed-valent AgO, HSE06's gap was a few tenths of an eV narrower than the measured one, though it often overstates other metals' gaps between d levels.", "Coordinates of k are in the reciprocal axes of the conventional cell.", "The remaining notes are on the crystal's structure and ground state.", "In our tests on compounds of Rh, Ir, Pd, Pt or Au with oxygen or a halogen, the gap in r²SCAN+rVV10 was typically 30 to 50% narrower than HSE06's, which may itself be too wide."], "caution": "The crystal's structure or ground state is in some doubt; see the notes after the results.", "values": {"refractive_index_at_long_wavelengths": 1.75, "electronic_permittivity": 3.06, "refractive_index_at_589_nm": 1.79, "refractive_index_at_589_nm_by_polarisation": {"at 24° from a": 1.77, "at 32° from b": 1.8, "at 20° from c": 1.8}, "birefringence_at_long_wavelengths": 0.031, "birefringence_at_589_nm": 0.034, "abbe_number": 25, "onset_of_direct_absorption_at_1_per_μm_eV": 4.21, "onset_above_band_gap_eV": 0.13, "onset_of_direct_absorption_at_10_per_μm_eV": 4.52, "direct_absorption_at_589_nm_per_μm": 0, "efficiency_of_an_ideal_solar_cell_0.5_μm_thick_by_direct_absorption_percent": 0.0}, "structure": {"cell": {"a": 4.939, "b": 5.432, "c": 9.7, "alpha": 89.68, "beta": 104.31, "gamma": 116.94}, "sites": [["Ba", "1a", 0, 0, 0], ["Au", "1a", 0.4324, 0.3337, 0.7429], ["Au", "1a", 0.9675, 0.4584, 0.259], ["F", "1a", -0.0115, 0.1108, 0.7142], ["F", "1a", 0.0882, 0.5475, 0.0807], ["F", "1a", 0.189, 0.2432, 0.2854], ["F", "1a", 0.3264, 0.7817, 0.3604], ["F", "1a", 0.3881, 0.6181, 0.6447], ["F", "1a", 0.4148, 0.1568, 0.5731], ["F", "1a", 0.4473, 0.5063, 0.9227], ["F", "1a", 0.4794, 0.0489, 0.8546], ["F", "1a", 0.6059, 0.1259, 0.1446], ["F", "1a", 0.7452, 0.6728, 0.2147], ["F", "1a", 0.8368, 0.3599, 0.4259], ["F", "1a", 0.8805, 0.5633, 0.7887]], "relaxed_in": "r²SCAN+rVV10", "starting_structure": "a guess, made by putting other elements into another crystal's structure, and relaxing or resizing it with learned potentials"}, "ground_state": {"method": "r²SCAN+rVV10", "program": "dft", "energy_above_hull_meV_per_atom": 0, "magnetic_order": "none"}, "notes_on_the_results": {"notes": ["Every transition is moved up by 1.64 eV, which makes the least direct gap 4.09 eV, as in HSE06. That is also its band gap.", "The transition across r²SCAN+rVV10's least direct gap, at the zone-boundary point k = (0, 0.5, 0), is forbidden or nearly so: its Kane energy 2|p|²/m is under 0.01 eV. The first transition at that point whose mean Kane energy is 1 eV or more lies 2.99 eV higher.", "The polarisations' onsets lie close together: their spread, from where one reaches 1 per μm to where all do, is 0.05 eV.", "Up to 11 eV, the mean ε₂, smoothed by 0.1 eV, has peaks of 1.3 at 4.7 eV, 4.4 at 6.4 eV and 12 at 7.6 eV.", "In hindsight, the test on AgO probably shows no error of HSE06's.", "The remaining notes are on the crystal's structure and ground state.", "Only estimates put some other structures of this formula higher, so one may still be lower. They rest partly on a stored DFT result in the DFT code's r²SCAN, shifted by a fit to the scale of the DFT code's r²SCAN+rVV10, and partly on structures that a learned potential relaxed, and DFT didn't."]}, "run_times": {"this_property": ["HSE06 single point with band energies (15 atoms, 60 k-points, bands at 7 k-points): 39 s on 16 vCPUs (AMD EPYC).", "r²SCAN+rVV10 single point with independent-particle optics (15 atoms, 90 k-points, 119 bands, k·p interpolation between the k-points): 36 s on 16 vCPUs (AMD EPYC).", "r²SCAN+rVV10 single point with independent-particle optics (15 atoms, 90 k-points, 1 k-point for the optics, 28 empty bands): 21 s on 16 vCPUs (AMD EPYC).", "Together these used 26 vCPU-minutes."]}}